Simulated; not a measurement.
{"formula": "Cu4In3AlSe8", "space_group": "P1", "property": "second-order optical susceptibility", "method": {"name": "r²SCAN perturbation theory to third order, for the electrons at low frequency with the ions held", "program": "The DFT code, with our own scripts for the figures over directions", "known_error": "The error of these figures isn't known, since our tests against measurement counted no such run."}, "notes": ["The response has local fields but no excitons, and keeps r²SCAN's own gap, which is about 0.3 eV on its k-mesh, though a mesh can miss the band edges.", "Copper's filled 3d levels lie too high in r²SCAN, which often makes the gap far too narrow, so the electrons' response may be several times too large.", "The remaining notes are on the crystal's structure and ground state.", "r²SCAN puts Cu's and Ag's filled d levels too high, so such a compound's gap is typically 0.6 to 1.1 eV too narrow, and can close."], "caution": "Some of these results are doubtful; see the notes after them.", "values": {"powder_d_pm_per_V": null, "largest_d_with_pump_and_harmonic_polarised_alike_pm_per_V": null}, "structure": {"cell": {"a": 5.749, "b": 7.049, "c": 10.761, "alpha": 90.12, "beta": 74.51, "gamma": 65.94}, "sites": [["Cu", "1a", 0, 0, 0], ["Cu", "1a", 0.1216, 0.1317, 0.6359], ["Cu", "1a", 0.4911, 0.5154, 0.5113], ["Cu", "1a", 0.6203, 0.6337, 0.1257], ["In", "1a", 0.2436, 0.2579, 0.2559], ["In", "1a", 0.3764, 0.3822, 0.8757], ["In", "1a", 0.8658, 0.8826, 0.3855], ["Al", "1a", 0.7485, 0.7571, 0.7556], ["Se", "1a", 0.0646, 0.8212, 0.5824], ["Se", "1a", 0.192, 0.929, 0.1792], ["Se", "1a", 0.3131, 0.0494, 0.815], ["Se", "1a", 0.4141, 0.2142, 0.461], ["Se", "1a", 0.5906, 0.3169, 0.0656], ["Se", "1a", 0.7085, 0.4501, 0.6821], ["Se", "1a", 0.7719, 0.5723, 0.317], ["Se", "1a", 0.912, 0.7076, 0.9435]], "relaxed_in": "r²SCAN", "starting_structure": "a calculated one from the Materials Project"}, "ground_state": {"method": "r²SCAN", "program": "dft", "energy_above_hull_meV_per_atom": 3, "magnetic_order": "none"}, "notes_on_the_results": {"notes": ["This run failed a check, so its figures are only in these notes, as calculated, and aren't given as values. In r²SCAN the least direct gap is only 0.32 eV, under our limit of 0.7 eV, below which a response of third order depends strongly on the gap, and may not be converged.", "d = χ⁽²⁾/2 in pm/V, with x along a and y in the plane of a and b: d₁₂ = −30.9, d₁₃ = +28.7, d₁₆ = +28.7, d₃₃ = +26.8, d₁₄ = −22.2, d₃₂ = −20.4, d₂₂ = −18.6, d₂₃ = −13.7, d₃₁ = −12.4, d₁₁ = +7.41, and symmetry gives the rest.", "Kurtz and Perry's root mean square over orientations, as for a powder, is 41.1 pm/V. With the pump and its harmonic polarised alike, d reaches 59.7 pm/V, at θ = 65° from z and φ = 69° from x.", "The electrons' refractive index at low frequency is 3.169 for light polarised at θ = 82° from z and φ = −134° from x; 3.174 at θ = 12° from z and φ = −4° from x; 3.176 at θ = 81° from z and φ = 135° from x (x lies along a, and z is normal to a and b). Miller's ratio, the powder's d over the cube of the mean susceptibility of 9.07, is 0.055 pm/V. The run bounds its own numerical error at 0.30 pm/V in an entry of d."]}, "run_times": {"this_property": ["r²SCAN DFPT Raman tensors and χ⁽²⁾ with their ground state (16 atoms, 48 k-points, 192-point k-mesh for the density and further k-points of its own for the field's response): 2.9 h on 16 vCPUs (Intel Xeon)."]}}